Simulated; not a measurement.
{"material": "amorphous La₀.₇Hf₀.₃O₁.₄₁N₀.₁₆ on 4H-SiC", "family": "amorphous insulators on GaN and silicon carbide", "design": {"channel": "4H-SiC", "host": "La", "guest": "Hf", "share": 0.3, "nitrogen": 0.1}, "what": "one cell of amorphous La₀.₇Hf₀.₃O₁.₄₁N₀.₁₆", "formula": "Hf11La26N6O52", "method": "Quenched from the melt with the learned potential PET-MAD, which also gave the vibrations, and relaxed with its cell in r²SCAN (our DFT code). The gap with vibrations is from one snapshot, so its difference from the gap at rest is noisy. A gap is at Γ. It passes over one filled level for every 20 anions, and up to as many empty ones that are spread over fewer than ten atoms. The optical permittivity is from r²SCAN in VASP.", "check_against_measurements": {"summary": "Barriers for holes were compared with 18 photoemission values from three groups, mostly of simple oxides on GaN. A change of insulator within one group's values was 0.63 eV off, against 1.03 eV for predicting no change, but among the metal oxides alone it was hardly better than predicting no change. Barriers for electrons failed the same check (1.6 eV off, no better than no change), and oxynitrides, the interface's own dipole and the other properties are unchecked.", "properties": {"barrier for holes": {"bar": "missed, with an error in a change of 0.63 eV, where 0.5 was allowed and predicting no change gives 1.03", "least_change_taken_as_resolved": "0.65 eV"}}, "failed": {"barrier for electrons": "an error in a change of 1.63 eV, against a bar of 0.50 and 1.60 for predicting no change"}}, "known_limit": "Against 12 measured cases on GaN and SiC, ten of this method's conduction edges were within about 0.8 eV, as often high as low. MgO's was about 3 eV too low, and that of an oxide of Al and Ti 1.5 eV too high. So a change in the barrier for electrons between insulators was no better than predicting none.", "caveats": ["By our own rule, a cell is partly crystallised if its cations' strongest Bragg peak is over half a perfect crystal's. Glassy ones have 0.15 to 0.4 of it, and some lie between.", "The hybrid's gaps of these glasses can miss those of real films by about 2 eV either way. Silica's is 9.9 eV against a measured 8.9 (Afanas'ev and Stesmans, 2000), and MgO's barriers on GaN are 2.3 eV for holes and 0.1 for electrons, against a measured 1.2 and 2.8 (Supardan and colleagues, 2019)."], "quench_ps": 14.4, "partly_crystallised": false, "density_g_cm3": 6.783, "optical_permittivity_zz": 4.277, "gap_ev": {"r2scan": 3.4, "hse06": 4.228, "dielectric_dependent_pbe0": 4.836, "dielectric_dependent_pbe0_with_vibrations": 4.612}, "cations": {"Hf": {"anions_around": 5.545, "median_bond_angstrom": 2.092}, "La": {"anions_around": 6.423, "median_bond_angstrom": 2.478}}, "largest_force_left_ev_angstrom": 0.06, "structure_from_learned_potential": {"lattice_angstrom": [[11.578, 0.0, 0.0], [0.0, 11.578, 0.0], [0.0, 0.0, 11.578]], "sites_fractional": [["La", 0.6345, 0.8759, 0.9743], ["Hf", 0.1919, 0.3894, 0.7358], ["O", 0.5138, 0.3172, 0.1696], ["Hf", 0.1964, 0.8882, 0.7556], ["O", 0.9054, 0.1089, 0.7702], ["N", 0.7615, 0.7326, 0.0348], ["O", 0.2128, 0.107, 0.0573], ["La", 0.3877, 0.6001, 0.8213], ["O", 0.0325, 0.2227, 0.2434], ["La", 0.4149, 0.6513, 0.1581], ["O", 0.1162, 0.4981, 0.6171], ["O", 0.2091, 0.2701, 0.8716], ["Hf", 0.7143, 0.6709, 0.1851], ["O", 0.9889, 0.6078, 0.0035], ["O", 0.3921, 0.6545, 0.3662], ["O", 0.8353, 0.0522, 0.2934], ["O", 0.8133, 0.3228, 0.4726], ["O", 0.0373, 0.8861, 0.6783], ["O", 0.8736, 0.7727, 0.5156], ["O", 0.8664, 0.9685, 0.9971], ["Hf", 0.8412, 0.6383, 0.4033], ["O", 0.2999, 0.9483, 0.6188], ["La", 0.9598, 0.8112, 0.0737], ["O", 0.2993, 0.4184, 0.4284], ["La", 0.8482, 0.3017, 0.8219], ["O", 0.5916, 0.5472, 0.1573], ["La", 0.6515, 0.4063, 0.318], ["O", 0.6722, 0.9809, 0.5735], ["O", 0.6325, 0.0113, 0.8164], ["La", 0.7848, 0.1224, 0.1039], ["Hf", 0.5801, 0.1727, 0.8306], ["La", 0.2844, 0.8949, 0.4267], ["La", 0.9764, 0.9115, 0.3847], ["La", 0.0363, 0.0827, 0.9378], ["N", 0.9749, 0.5391, 0.4433], ["O", 0.8018, 0.286, 0.2392], ["O", 0.3461, 0.967, 0.8462], ["La", 0.659, 0.9515, 0.3531], ["O", 0.2404, 0.7231, 0.7177], ["O", 0.219, 0.7085, 0.0977], ["O", 0.593, 0.7667, 0.2701], ["La", 0.7889, 0.6197, 0.8647], ["La", 0.822, 0.937, 0.702], ["La", 0.287, 0.3044, 0.0498], ["N", 0.6641, 0.2842, 0.7269], ["O", 0.813, 0.5382, 0.2444], ["O", 0.429, 0.2103, 0.917], ["Hf", 0.1612, 0.0914, 0.2432], ["O", 0.4855, 0.659, 0.6012], ["O", 0.4547, 0.7842, 0.014], ["O", 0.8871, 0.0901, 0.5065], ["O", 0.4992, 0.8685, 0.4664], ["O", 0.6722, 0.2239, 0.9682], ["La", 0.6199, 0.4835, 0.6386], ["La", 0.2829, 0.9061, 0.0419], ["La", 0.1406, 0.3894, 0.329], ["N", 0.6755, 0.5855, 0.4428], ["O", 0.7812, 0.4484, 0.9755], ["O", 0.1374, 0.7654, 0.4597], ["O", 0.1222, 0.875, 0.923], ["O", 0.8385, 0.4908, 0.6849], ["Hf", 0.9047, 0.2037, 0.3659], ["La", 0.0373, 0.6917, 0.6087], ["La", 0.3856, 0.2657, 0.5141], ["La", 0.295, 0.5835, 0.5385], ["La", 0.5816, 0.4115, 0.0008], ["O", 0.3155, 0.9848, 0.2395], ["O", 0.9285, 0.2435, 0.0022], ["O", 0.2742, 0.2353, 0.2556], ["O", 0.1872, 0.5177, 0.8592], ["N", 0.1323, 0.0382, 0.4096], ["O", 0.0631, 0.95, 0.1848], ["O", 0.461, 0.1329, 0.6899], ["O", 0.0191, 0.3169, 0.7024], ["La", 0.6832, 0.183, 0.5536], ["Hf", 0.3115, 0.1406, 0.7937], ["Hf", 0.9486, 0.4144, 0.5629], ["La", 0.4632, 0.133, 0.2087], ["O", 0.6163, 0.0083, 0.1511], ["O", 0.0354, 0.2863, 0.4657], ["O", 0.5504, 0.1251, 0.3854], ["O", 0.5621, 0.351, 0.4958], ["N", 0.3552, 0.4514, 0.6871], ["O", 0.1545, 0.064, 0.7791], ["La", 0.0625, 0.1263, 0.6081], ["Hf", 0.5378, 0.7003, 0.4385], ["O", 0.3652, 0.5094, 0.0169], ["Hf", 0.154, 0.5733, 0.0158], ["O", 0.1353, 0.44, 0.122], ["La", 0.4993, 0.9238, 0.6677], ["La", 0.9171, 0.4129, 0.1147], ["O", 0.589, 0.5471, 0.8386], ["O", 0.7204, 0.7916, 0.7934], ["O", 0.8488, 0.7657, 0.2729], ["O", 0.245, 0.2313, 0.6509]]}, "structure_after_r2scan": {"lattice_angstrom": [[11.72, 0.13, 0.333], [0.13, 11.647, -0.13], [0.333, -0.13, 11.652]], "sites_fractional": [["La", 0.6459, 0.8898, 0.9779], ["Hf", 0.1849, 0.3866, 0.7386], ["O", 0.5783, 0.2928, 0.1764], ["Hf", 0.19, 0.8832, 0.7561], ["O", 0.9059, 0.1002, 0.7715], ["N", 0.7571, 0.7367, 0.038], ["O", 0.203, 0.1035, 0.0467], ["La", 0.392, 0.5856, 0.8179], ["O", 0.036, 0.2312, 0.2448], ["La", 0.4245, 0.6542, 0.1551], ["O", 0.1098, 0.5011, 0.6319], ["O", 0.1928, 0.2657, 0.8715], ["Hf", 0.7188, 0.6723, 0.1869], ["O", 0.9887, 0.6188, 0.0021], ["O", 0.4204, 0.6195, 0.3641], ["O", 0.8125, 0.0739, 0.3102], ["O", 0.8173, 0.3303, 0.4853], ["O", 0.0419, 0.8847, 0.6731], ["O", 0.8885, 0.781, 0.5022], ["O", 0.8439, 0.9793, 0.0137], ["Hf", 0.8522, 0.6424, 0.3977], ["O", 0.2896, 0.9521, 0.6159], ["La", 0.9468, 0.823, 0.0692], ["O", 0.2961, 0.4051, 0.4347], ["La", 0.8373, 0.2882, 0.8212], ["O", 0.6021, 0.5463, 0.1593], ["La", 0.6615, 0.4153, 0.3184], ["O", 0.6686, 0.9753, 0.5573], ["O", 0.6221, 0.0027, 0.8046], ["La", 0.7589, 0.1474, 0.1182], ["Hf", 0.5713, 0.1662, 0.8217], ["La", 0.2769, 0.9035, 0.4243], ["La", 0.952, 0.933, 0.3742], ["La", 0.0264, 0.08, 0.9451], ["N", 0.9787, 0.5411, 0.4491], ["O", 0.8169, 0.2997, 0.2497], ["O", 0.3399, 0.9614, 0.8379], ["La", 0.6374, 0.9511, 0.3493], ["O", 0.2492, 0.7201, 0.7283], ["O", 0.2321, 0.7093, 0.0908], ["O", 0.5927, 0.7648, 0.2733], ["La", 0.7925, 0.6159, 0.8689], ["La", 0.8198, 0.9391, 0.6899], ["La", 0.2738, 0.3115, 0.0337], ["N", 0.661, 0.2702, 0.7159], ["O", 0.8257, 0.5452, 0.2417], ["O", 0.4179, 0.2083, 0.9121], ["Hf", 0.1562, 0.092, 0.2316], ["O", 0.4868, 0.6508, 0.6035], ["O", 0.4638, 0.7966, 0.0249], ["O", 0.8902, 0.0971, 0.5117], ["O", 0.4848, 0.859, 0.4664], ["O", 0.6667, 0.2142, 0.9509], ["La", 0.6394, 0.4795, 0.6343], ["La", 0.2847, 0.9049, 0.0328], ["La", 0.146, 0.3897, 0.3309], ["N", 0.6905, 0.5967, 0.4476], ["O", 0.7859, 0.4439, 0.9758], ["O", 0.1817, 0.7371, 0.4648], ["O", 0.1154, 0.8728, 0.9236], ["O", 0.8351, 0.4862, 0.6934], ["Hf", 0.9094, 0.2159, 0.3726], ["La", 0.0424, 0.6958, 0.5955], ["La", 0.395, 0.273, 0.534], ["La", 0.3032, 0.5787, 0.5381], ["La", 0.5867, 0.4093, 0.0043], ["O", 0.3087, 0.9885, 0.2284], ["O", 0.9159, 0.2401, 0.0054], ["O", 0.2691, 0.2408, 0.2306], ["O", 0.1999, 0.5009, 0.8779], ["N", 0.12, 0.0373, 0.3988], ["O", 0.0468, 0.9662, 0.1772], ["O", 0.4534, 0.1269, 0.6897], ["O", 0.0151, 0.3153, 0.7062], ["La", 0.6816, 0.1778, 0.5393], ["Hf", 0.3003, 0.1348, 0.7945], ["Hf", 0.9543, 0.418, 0.5715], ["La", 0.4534, 0.145, 0.2201], ["O", 0.6051, 0.0162, 0.1575], ["O", 0.0383, 0.2895, 0.4694], ["O", 0.5172, 0.1189, 0.3989], ["O", 0.5704, 0.3566, 0.4916], ["N", 0.3489, 0.4398, 0.6867], ["O", 0.1479, 0.0599, 0.7824], ["La", 0.0635, 0.1237, 0.611], ["Hf", 0.542, 0.6935, 0.4413], ["O", 0.3924, 0.4964, 0.0215], ["Hf", 0.1483, 0.5843, 0.0198], ["O", 0.1317, 0.4559, 0.1266], ["La", 0.487, 0.9231, 0.6613], ["La", 0.9237, 0.4107, 0.1108], ["O", 0.5949, 0.541, 0.834], ["O", 0.759, 0.7941, 0.7987], ["O", 0.8482, 0.7727, 0.2671], ["O", 0.2401, 0.2269, 0.6555]]}, "run_times": ["r²SCAN and HSE06 on the channel's crystal in our DFT code (8 atoms): 8 s on 16 vCPUs (Intel Xeon).", "melt, quench and vibrations of the glass with PET-MAD, 6 runs (95 atoms): 1,809 to 1,897 s each on 4 vCPUs (AMD EPYC).", "r²SCAN relaxation of the glass in our DFT code, 6 runs (95 atoms): 233 to 1,600 s each on 16 vCPUs (AMD EPYC, Intel Xeon).", "levels of the glass in our DFT code, once with HSE06 and twice with dielectric-dependent PBE0, 6 runs (95 atoms): 340 to 609 s each on 16 vCPUs (AMD EPYC, Intel Xeon).", "melt and quench of the insulator on the channel with PET-MAD, 10 runs (267 atoms): 984 to 2,404 s each on 16 vCPUs (AMD EPYC).", "r²SCAN relaxation of the stack in our DFT code, 10 runs (363 atoms): 242 to 751 s each on 16 vCPUs (AMD EPYC, Intel Xeon)."]}